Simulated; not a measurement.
{"fragment": "Al(CH3)ClI", "formula": "AlCH3ClI", "face": "Al₃Sc(111)", "about": "Part of a network of reactions for the thermal atomic layer deposition of Al3Sc on itself. The slab was cut from the crystal at rev-vdW-DF2's lattice (a = 4.094 Å), and is 7.3 Å thick, with its lowest 50% of atoms held and Al and Sc outermost. In rev-vdW-DF2 it had the lowest surface energy of 9 endings of 5 low-index faces that aren't polar, each in its smallest cell, at chemical potentials midway between those of the film's equilibria with its two neighbouring solids. In rev-vdW-DF2's tests of this slab with Cl, CO and an adatom, a finer k-mesh than the energies' moved an energy of adsorption by up to 0.03 eV (2.3%), a wider cell (where the site was the same) by 0.04 eV (2.8%), and more held layers by 0.11 eV (7.6%), where the percentages are of those energies' mean size.", "method": "Plane-wave PAW DFT. rev-vdW-DF2 made the structures and vibrations, from starts that learned potentials proposed, and r²SCAN+rVV10, optB88-vdW and RPBE are single points on those structures. optB88-vdW is close kin to rev-vdW-DF2, so their agreement shows little, and RPBE has no dispersion, so it binds large fragments too weakly. A star marks what is adsorbed. Each fragment is alone in its cell on a clean face, where a film that grows is crowded and rough. Energies are electronic, with no zero-point energy unless they say so. The slab is Al48Sc16, with its lowest 32 atoms held, in a cell of 1.16 nm² by 25 Å, with a dipole correction. Its k-mesh is 2×2 shifted for structures and 3×3 shifted for energies, which are extrapolated from a Gaussian smearing of 0.2 eV. Each energy had a search for lower electronic states. rev-vdW-DF2's also tested for a magnet, and the other methods have spin only where it found one. Free molecules and solids were relaxed in rev-vdW-DF2 too, in cells and meshes of their own, and each method has one cutoff for them and the slab. Atoms count as bonded within 1.22 times the sum of their covalent radii plus 0.1 Å, and hollows of different stacking aren't told apart. Wavenumbers are with the slab held still, so by the reduced mass the stretch of a bond to one of its atoms is too low, by up to about half where that atom is much the lighter.", "search": "The learned potential PET-MAD relaxed 112 starts, which were made by docking it at random sites. It then tried 64 changes to the lowest. Another learned potential relaxed 144 more starts. DFT relaxed 5 of the proposed structures.", "known_errors": ["Against 9 binding energies of H, O and small molecules on Ru, Rh and Ir, derived from measurements, the mean absolute error was 0.33 eV (29% of the mean size) in rev-vdW-DF2, 0.49 (43%) in r²SCAN+rVV10, 0.33 (29%) in optB88-vdW and 0.29 (25%) in RPBE. In rev-vdW-DF2, all of them were too strong. RPBE's error is mostly that of NH₃ and two alkanes, which it binds too weakly or not at all. In rev-vdW-DF2, 7 differences between them of over 0.2 eV (0.61 on average) were 25% off, and 100% had the right sign. So rev-vdW-DF2 missed our pass mark (0.2 eV and 25%, with differences under 50% off and 85% right in sign). Trends between faces are barely tested. No measured case had a halogen, a precursor or a large ligand, or was on Mo or a compound.", "In all 26 whole reactions that were checked against tabulated enthalpies (of metal halides, carbonyls and RuO₄), all four methods put the way from the gaseous precursor to the film too far uphill, by a mean 1.6 to 1.9 eV a molecule (47% to 57% of the mean size). Their spread doesn't show this error, and how it's shared among the steps is unknown.", "A random 75 early fragments were searched again, about three times as hard and from another seed. In rev-vdW-DF2 that found a state over 0.1 eV lower (3% of a mean formation energy) in 6 of them, by at most 0.8 eV. The larger ones among them had had about 50 to 65 starts on PET-MAD, where later ones have 112."], "first_starts_that_became_something_else_on_PET-MAD": {"Al(CH3)Cl* + I*": 4, "AlClI* + CH3*": 4, "AlCl* + CH3* + I*": 1, "Al* + CH3* + Cl* + I*": 1}, "adsorption_energy_eV": {"reaction": "Al(CH3)ClI(g) → Al(CH3)ClI*", "rev-vdW-DF2": -2.08, "r²SCAN+rVV10": -2.15, "optB88-vdW": -2.1, "RPBE": -1.08, "range": "1.07 eV, 58% of their mean size (0.07 eV without RPBE)", "signs": "agree"}, "formation_energy_eV": {"reaction": "Al(solid) + CH4(g) + HCl(g) + HI(g) → Al(CH3)ClI* + 1.5 H2(g)", "rev-vdW-DF2": -3.49, "r²SCAN+rVV10": -3.58, "optB88-vdW": -3.75, "RPBE": -2.4, "range": "1.35 eV, 41% of their mean size (0.26 eV without RPBE)", "signs": "agree"}, "desorption": {"about": "Whole, by detailed balance with an ideal gas, assuming that every collision sticks with no barrier, on 15 sites a nm². It may react sooner. The adsorbate's atoms vibrate harmonically on a rigid slab, with imaginary modes and those under 50 cm⁻¹ raised to that, which understates the entropy of what is loosely bound.", "°C": [200, 300, 400], "rev-vdW-DF2_zero_point_change_on_adsorbing_eV": 0.01, "free_energy_of_adsorption_at_10_Pa_eV": {"rev-vdW-DF2": [-0.73, -0.46, -0.2], "r²SCAN+rVV10": [-0.8, -0.53, -0.26], "optB88-vdW": [-0.75, -0.48, -0.22], "RPBE": [0.28, 0.55, 0.81]}, "log10_rate_constant_per_s": {"rev-vdW-DF2": [-4.0, -0.4, 2.2], "r²SCAN+rVV10": [-4.8, -0.9, 1.7], "optB88-vdW": [-4.3, -0.5, 2.0], "RPBE": [6.7, 8.5, 9.8], "range": [11.5, 9.4, 8.1], "range_without_RPBE": [0.8, 0.5, 0.5]}}, "in_rev-vdW-DF2": {"bonded": "Al to 2 Al and 1 Sc; Cl to 1 Sc; I to 1 Al and 1 Sc", "bonds_to_the_slab_Å": {"Al1–Al(s)": [2.63, 3.15], "Al1–Sc(s)": [3.11], "Cl6–Sc(s)": [2.63], "I7–Sc(s)": [3.06], "I7–Al(s)": [3.17]}, "own_bonds_Å": {"Al1–C2": 1.96, "C2–H3": 1.1, "C2–H4": 1.1, "C2–H5": 1.1, "Al1–Cl6": 2.26, "Al1–I7": 2.85}, "bader_charge_e": -0.84, "bader_charges_e": {"Al1": 1.34, "C2": -0.7, "H3": 0.01, "H4": 0.01, "H5": 0.0, "Cl6": -0.83, "I7": -0.66}, "work_function_eV": {"clean": 4.43, "with_it": 4.53}, "d_band_centre_of_the_bonded_atoms_when_clean_eV": 1.95, "largest_move_of_a_slab_atom_Å": 0.19, "wavenumbers_cm-1": "24 41 59 65 76 98 112 132 147 171 222 348 616 647 668 1165 1393 1396 2931 3009 3018", "poses_and_their_eV_above_it_on_the_structures_mesh": [["Al to 2 Al and 1 Sc; Cl to 1 Sc; I to 1 Al and 1 Sc", 0.0], ["Al to 2 Al and 1 Sc; Cl to 1 Sc; I to 1 Sc", 0.23]], "structure_Å": "Al1 0.00 0.00 2.27; C2 -1.10 -0.48 3.82; H3 -2.00 0.16 3.85; H4 -0.55 -0.35 4.76; H5 -1.44 -1.53 3.75; Cl6 0.77 2.10 2.61; I7 2.09 -1.92 2.55; Sc(s) 0.45 2.08 0.00; Al(s) -1.04 -0.46 -0.09; Al(s) 1.94 -0.34 -0.19; Sc(s) 3.29 -2.90 -0.09"}, "doubts": ["Some of these results are doubtful; see the notes after them."], "notes_on_the_results": {"doubts": ["In DFT 2 of its 5 starts didn't stay whole, and the lowest of those became Al(CH3)Cl* + I*, so this minimum may be a high and short-lived one, whose energy is no guide to how strongly the face binds it."]}, "run_times": ["a search for a fragment's poses with the learned potential PET-MAD (71 atoms): 559 s on 16 vCPUs (AMD EPYC).", "relaxations with a learned potential, and not DFT (71 atoms): 25 s on one shared H100.", "rev-vdW-DF2 relaxation of a slab, 6 runs (64 to 71 atoms): 17 to 144 s each on 16 vCPUs (AMD EPYC).", "rev-vdW-DF2 single point on a slab, with a search for lower electronic states, 3 runs (64 to 71 atoms): 14 to 212 s each on 16 vCPUs (AMD EPYC).", "r²SCAN+rVV10 single point on a slab, with a search for lower electronic states, 2 runs (64 to 71 atoms): 59 to 132 s each on 16 vCPUs (AMD EPYC).", "optB88-vdW single point on a slab, with a search for lower electronic states, 2 runs (64 to 71 atoms): 23 to 45 s each on 16 vCPUs (AMD EPYC).", "RPBE single point on a slab, with a search for lower electronic states, 2 runs (64 to 71 atoms): 12 to 33 s each on 16 vCPUs (AMD EPYC).", "rev-vdW-DF2 force constants of an adsorbate by finite differences in the DFT code, 2 runs (71 atoms): 186 to 326 s each on 16 vCPUs (AMD EPYC)."]}